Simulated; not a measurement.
{"formula": "K2PdP2S6", "space_group": "Pnma", "property": "spin–orbit splittings at the band edges", "method": {"name": "r²SCAN with spin–orbit coupling", "program": "dft", "known_error": "In our tests on 11 semiconductors with no atom heavier than tellurium, r²SCAN's split-off energies were typically 5% under the measured ones (in Carrier and Wei, arXiv:cond-mat/0403409), while its gaps are usually too narrow, and its spin splittings have had only one test against measurement (Sakano et al., arXiv:1205.3005)."}, "notes": ["The bands, and so the gap, were made self-consistent with spin–orbit coupling, with no atom moved.", "The crystal has an inversion, which with time reversal keeps every level twofold, so no band's spins are split.", "The remaining notes are on the crystal's structure and ground state.", "The gap in r²SCAN+rVV10 is typically 20 to 30% too narrow, by our tests."], "structure": {"cell": {"a": 15.421, "b": 7.02, "c": 10.082}, "sites": [["K", "4c", 0.1212, 0.25, 0.4358], ["K", "4c", 0.1811, 0.25, 0.9185], ["Pd", "4a", 0, 0, 0], ["P", "4c", 0.3285, 0.25, 0.6546], ["P", "4c", 0.4435, 0.25, 0.7853], ["S", "4c", 0.4005, 0.25, 0.4739], ["S", "4c", 0.4093, 0.25, 0.9736], ["S", "8d", 0.009, 0.0076, 0.7673], ["S", "8d", 0.2371, 0.5088, 0.1726]], "relaxed_in": "r²SCAN+rVV10", "starting_structure": "a calculated one from the Materials Project"}, "values": {"r²SCAN_gap_without_the_coupling_eV": 1.42, "r²SCAN_gap_with_the_coupling_eV": 1.42, "valence_top_at": "Γ", "conduction_bottom_at": "Γ", "valence_spin_splitting_meV": 0, "valence_spin_splitting_coefficient_α_eV_Å": 0, "conduction_spin_splitting_meV": 0, "conduction_spin_splitting_coefficient_α_eV_Å": 0}, "ground_state": {"method": "r²SCAN+rVV10", "program": "dft", "energy_above_hull_meV_per_atom": 0, "magnetic_order": "none"}, "notes_on_the_results": {"notes": ["Without the coupling, neither edge is a threefold level that lies clear of the other bands, so no split-off energy is given."]}, "run_times": {"this_property": ["r²SCAN single point (44 atoms, 12 k-points): 24 s on 4 vCPUs (AMD EPYC).", "r²SCAN single point (44 atoms, 36 k-points): 17 s on 16 vCPUs (AMD EPYC).", "r²SCAN single point with band energies, 2 runs (44 atoms, 12 k-points): 11 s (bands at 4 k-points) and 20 s (bands at 28 k-points) on 16 vCPUs (AMD EPYC).", "r²SCAN+SOC single point with band energies (44 atoms, 12 k-points, with a search for the band edges over many further k-points): 49 s on 16 vCPUs (AMD EPYC).", "Together these used 27 vCPU-minutes."]}}